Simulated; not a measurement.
{"formula": "NbPt5Zn4", "space_group": "P4/mmm", "property": "orbital make-up of the electronic states", "method": {"name": "r²SCAN, with Löwdin's projections of the states", "program": "our DFT code", "known_error": "In our tests on 61 crystals, our DFT code and VASP agreed within 0.05 eV on a centre and 1 point on a share nine times in ten, but another choice of orbitals often changes a share by 10 to 60% of itself, and typically moves a centre by 0.1 eV, or by 0.3 for an early metal's d and 0.7 for a metal's p."}, "notes": ["Our DFT code projects the states on free atoms' orbitals, made orthogonal by Löwdin's method, and our own script averages over energy, so counts and shares are approximate.", "A shell's centre is the mean energy of the middle 80% of its filled states, over all its element's atoms, and its marks are the means around their 10% and 90% points. Its count includes its share of the bonds, so a formally empty shell has one too.", "In our tests against measurement (in arXiv:1505.05245 and arXiv:2007.11150), r²SCAN put the d states of Zn and Cd 1.6 to 3.2 eV too high.", "Energies are from the Fermi level, and states are counted down to −12 eV, or −17 for Nb 4d and Zn 3d. A shell may have gaps between its marks, so its centre is a mean and needn't be a level. Weight in a distant band can pull a mark far out, and the centre too.", "Densities of states are of both spins, and are converged to about 5%, except beside narrow peaks and in dips. Those at the Fermi level are averaged over about 0.1 eV, so beside a steep edge they take in its tail.", "The rest of the states lies in shells that aren't named, such as most elements' outer s, or in no orbital, as between the atoms. Most metals' empty p shells aren't projected on, so their neighbours' counts and shares take in part of that weight.", "These states are calculated without spin–orbit coupling, which would split Pt 5d."], "structure": {"cell": {"a": 2.852, "c": 17.905}, "sites": [["Nb", "1a", 0, 0, 0], ["Pt", "1d", 0.5, 0.5, 0.5], ["Pt", "2h", 0.5, 0.5, 0.1096], ["Pt", "2h", 0.5, 0.5, 0.3056], ["Zn", "2g", 0, 0, 0.2096], ["Zn", "2g", 0, 0, 0.4029]], "relaxed_in": "r²SCAN", "starting_structure": "a calculated one from the Alexandria database"}, "values": {"filled_shells": {"Nb 4d": {"electrons_per_atom": 4.2, "centre_eV": -2.76, "lower_mark_eV": -5.6, "upper_mark_eV": -0.4}, "Pt 5d": {"electrons_per_atom": 9.2, "centre_eV": -3.63, "lower_mark_eV": -6.2, "upper_mark_eV": -1.7}, "Zn 3d": {"electrons_per_atom": 10.0, "centre_eV": -7.48, "lower_mark_eV": -8.0, "upper_mark_eV": -6.3}}, "states_at_the_fermi_level_per_eV_per_atom": 0.3, "mean_states_per_eV_per_atom_in_ranges_from_the_fermi_level": {"−1.5 to 0 eV": 0.4, "−0.3 to 0 eV": 0.33, "0 to 0.3 eV": 0.3, "0 to 1.5 eV": 0.35}, "shares_at_the_fermi_level_percent": {"Pt 5d": 32, "Nb 4d": 30, "Zn 3d": 1, "the rest": 36}, "states_at_the_fermi_level_per_eV_per_atom_of_its_element": {"Nb 4d": 0.92, "Pt 5d": 0.2, "Zn 3d": 0.009}}, "ground_state": {"method": "r²SCAN", "program": "our DFT code", "energy_above_hull_meV_per_atom": 9, "magnetic_order": "none"}, "notes_on_the_results": {"notes": ["Within 1.5 eV of the Fermi level the density of states, per eV and atom and averaged over about 0.1 eV, is highest (0.55) at the lower end of that range. Within 1.5 eV of the Fermi level it is lowest (0.28) at +0.35 eV."]}, "run_times": {"this_property": ["Our DFT code, r²SCAN single point with density of states (10 atoms, 432 k-points, 2,116-point k-mesh for the density of states): 20 s on 16 vCPUs (AMD EPYC)."]}}